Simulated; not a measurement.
{"formula": "YIrAl", "space_group": "Pnma", "property": "vacancy", "of": {"defect": "Y vacancy", "charge": 0}, "method": {"name": "r²SCAN supercell, relaxed in a fixed cell", "program": "dft", "known_error": "In 25 pure metals the vacancy's energy was 0.3 eV from the measured one on average and up to 1.1 eV off; no alloy or metallic compound was checked, and of magnetic compounds only two oxides, whose O vacancies were 0.3 and 0.9 eV too high."}, "notes": ["It is in a supercell of 48 atoms that repeats every 10.5 Å.", "In the compound the chemical potential of Y is at most its element's, and wherever it is lower, the vacancy costs less by as much.", "The values leave out spin–orbit coupling."], "structure": {"cell": {"a": 6.872, "b": 4.218, "c": 7.904}, "sites": [["Y", "4c", 0.0313, 0.25, 0.1794], ["Ir", "4c", 0.27, 0.25, 0.8794], ["Al", "4c", 0.1386, 0.25, 0.5603]], "relaxed_in": "r²SCAN", "starting_structure": "a calculated one from the Materials Cloud three-dimensional crystals database, as copied in the data set Massive Atomic Diversity"}, "values": {"formation_energy_with_its_atom_put_in_its_element_eV": 3.81, "the_same_with_no_atom_moved_eV": 4.02, "element_as": "hcp Y (space group P6_3/mmc, ferromagnetic in r²SCAN, unlike the real metal; the moments lower that metal by about 40 meV per Y atom)", "change_of_net_moment_muB": 0.0}, "ground_state": {"method": "r²SCAN", "program": "dft", "energy_above_hull_meV_per_atom": 0, "magnetic_order": "none"}, "notes_on_the_results": {"notes": ["Relaxing moves the nearest atoms: 5 Ir by 0.04 Å outwards on average; 6 Al by between 0.15 Å inwards and 0.02 Å outwards.", "A learned potential (PET-OMat) gave DFT its first guess, and found no other low minimum by pushing the atoms around this vacancy."]}, "run_times": {"this_property": ["The learned potential PET-OMat, relaxations of a supercell with a vacancy (47 atoms, 1 defect position): 21 s on 16 vCPUs (Intel Xeon).", "r²SCAN relaxation in a fixed cell, 2 runs (16 k-points): 19 s (48 atoms, 4 steps) and 31 s (47 atoms, 5 steps) on 16 vCPUs (AMD EPYC).", "r²SCAN single point, 5 runs: from 12 s (12 atoms, 768 k-points) to 98 s (47 atoms, 192 k-points) on 16 vCPUs (AMD EPYC), summing to 3.7 min.", "r²SCAN single point (12 atoms, 64 k-points): 12 s on 4 vCPUs (AMD EPYC).", "Together these used 79 vCPU-minutes.", "Its runs, timed or not, include those on the perfect crystal, but not any shared ones behind its element's energy."]}}